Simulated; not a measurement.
{"formula": "LaCuMgSe3", "space_group": "P2_1/m", "property": "phonon spectrum", "method": {"name": "harmonic phonons by finite displacements in r²SCAN", "program": "The DFT code for the forces and phonopy 4.13 for the interpolation, with our own scripts for the force constants and sums", "known_error": "In our tests of r²SCAN on insulators without moments, the highest optical frequency at Γ, without any longitudinal shift, was typically 1.3% from the measured one (91 crystals) and the entropy at 298 K 1.2% (62), with nine in ten within about 6 and 4%, but one soft polar mode was 30% too low."}, "notes": ["The force constants are from frozen waves at 10 distinct wavevectors, on a superlattice that is at least 16 Å across.", "The LO–TO splitting is from Born charges and ε∞ found by perturbation theory with r²SCAN.", "The optical frequencies at Γ are without the shift of the longitudinal modes.", "The sums over the modes are given whether or not the crystal survives to each temperature, and leave out anharmonicity and thermal expansion.", "An instability between the calculated wavevectors could be missed, as could a weak one to a uniform strain.", "The Debye temperature is that of a Debye spectrum with the same mean frequency, and can lie far from the usual one, which rests on the sound waves.", "The dispersion's lines are in the reciprocal axes of the conventional cell, and run from Γ up to the wave that doubles the primitive cell. A point with * is interpolated, which is least sure for the lowest branches, and can make a real mode imaginary. At ζ = 0 the longitudinal modes have their shift for that direction.", "Wavevectors q are in the reciprocal axes of the conventional cell.", "The remaining notes are on the crystal's structure and ground state.", "r²SCAN puts Cu's and Ag's filled d levels too high, so such a compound's gap is typically 0.6 to 1.1 eV too narrow, and can close."], "values": {"has_imaginary_modes": false, "highest_frequency_cm-1": 271, "optical_frequencies_at_gamma_cm-1": [55, 61, 64, 67, 76, 95, 95, 101, 107, 109, 114, 115, 116, 122, 124, 127, 136, 139, 148, 157, 159, 172, 173, 175, 180, 183, 184, 186, 187, 210, 216, 243, 247], "highest_longitudinal_frequency_at_gamma_cm-1": 271, "frequencies_at_zone_boundary_cm-1": {"q = (1/2, 0, 1/2)": [27, 48, 56, 57, 60, 72, 80, 87, 90, 92, 97, 102, 104, 107, 110, 121, 122, 130, 131, 132, 134, 137, 155, 167, 171, 173, 175, 182, 183, 186, 190, 204, 206, 225, 266, 269], "q = (0, 0, 1/2)": [37, 40, 43, 43, 61, 68, 76, 81, 85, 88, 98, 104, 108, 113, 115, 119, 120, 121, 126, 138, 142, 150, 158, 164, 171, 175, 179, 181, 182, 183, 188, 193, 215, 222, 258, 261], "q = (1/2, 0, 0)": [39, 41, 44, 53, 59, 72, 77, 82, 88, 96, 100, 102, 103, 111, 112, 120, 121, 131, 131, 132, 137, 143, 147, 168, 176, 176, 178, 182, 183, 185, 186, 196, 215, 238, 249, 269], "q = (0, 1/2, 0)": [67, 67, 78, 78, 83, 83, 88, 88, 94, 94, 105, 105, 114, 114, 125, 125, 130, 130, 142, 142, 157, 157, 166, 166, 174, 174, 179, 179, 188, 188, 193, 193, 212, 212, 238, 238], "q = (1/2, 1/2, 0)": [68, 68, 80, 80, 84, 84, 89, 89, 94, 94, 102, 102, 115, 115, 132, 132, 135, 135, 147, 147, 155, 155, 167, 167, 171, 171, 179, 179, 188, 188, 191, 191, 206, 206, 234, 234], "q = (1/2, 1/2, 1/2)": [69, 69, 80, 80, 84, 84, 88, 88, 93, 93, 104, 104, 115, 115, 127, 127, 135, 135, 146, 146, 158, 158, 165, 165, 171, 171, 176, 176, 188, 188, 192, 192, 206, 206, 238, 238], "q = (0, 1/2, 1/2)": [69, 69, 79, 79, 83, 83, 87, 87, 96, 96, 104, 104, 113, 113, 123, 123, 129, 129, 138, 138, 159, 159, 168, 168, 175, 175, 177, 177, 188, 188, 190, 190, 210, 210, 246, 246]}, "dispersion_cm-1": {"(ζ, 0, 0)": {"ζ = 0": [0, 0, 0, 57, 61, 64, 67, 76, 95, 95, 101, 107, 109, 113, 115, 116, 122, 124, 127, 139, 139, 157, 159, 167, 172, 175, 180, 181, 183, 184, 187, 191, 210, 238, 247, 266], "ζ = 1/4*": [24, 25, 34, 59, 62, 69, 70, 73, 95, 97, 99, 103, 106, 108, 113, 120, 121, 128, 130, 135, 139, 150, 156, 165, 175, 175, 177, 181, 184, 185, 188, 192, 213, 238, 248, 267], "ζ = 1/2": [39, 41, 44, 53, 59, 72, 77, 82, 88, 96, 100, 102, 103, 111, 112, 120, 121, 131, 131, 132, 137, 143, 147, 168, 176, 176, 178, 182, 183, 185, 186, 196, 215, 238, 249, 269]}, "(0, ζ, 0)": {"ζ = 0": [0, 0, 0, 55, 61, 64, 67, 76, 95, 95, 101, 107, 111, 113, 115, 120, 122, 127, 134, 136, 139, 148, 157, 159, 172, 173, 175, 183, 184, 186, 187, 210, 216, 243, 245, 247], "ζ = 1/4*": [46, 51, 65, 66, 71, 82, 86, 95, 96, 100, 104, 106, 112, 113, 125, 127, 129, 131, 140, 141, 145, 146, 156, 161, 165, 174, 178, 180, 188, 188, 194, 200, 205, 230, 233, 248], "ζ = 1/2": [67, 67, 78, 78, 83, 83, 88, 88, 94, 94, 105, 105, 114, 114, 125, 125, 130, 130, 142, 142, 157, 157, 166, 166, 174, 174, 179, 179, 188, 188, 193, 193, 212, 212, 238, 238]}, "(0, 0, ζ)": {"ζ = 0": [0, 0, 0, 55, 61, 64, 67, 76, 95, 95, 101, 109, 113, 115, 115, 116, 122, 124, 127, 139, 143, 151, 157, 159, 172, 175, 180, 183, 184, 186, 187, 190, 210, 225, 247, 269], "ζ = 1/4*": [22, 22, 41, 51, 56, 61, 72, 79, 91, 92, 101, 109, 111, 112, 115, 117, 122, 122, 127, 137, 143, 151, 157, 162, 172, 175, 181, 181, 184, 184, 188, 191, 213, 223, 252, 266], "ζ = 1/2": [37, 40, 43, 43, 61, 68, 76, 81, 85, 88, 98, 104, 108, 113, 115, 119, 120, 121, 126, 138, 142, 150, 158, 164, 171, 175, 179, 181, 182, 183, 188, 193, 215, 222, 258, 261]}}, "density_of_states": {"bin_width_cm-1": 20, "percent_of_modes": [0, 1, 4, 10, 13, 13, 13, 10, 13, 13, 5, 3, 3, 1]}, "mean_frequency_cm-1": 138, "mean_frequency_by_element_cm-1": {"La": 104, "Cu": 122, "Mg": 195, "Se": 135}, "debye_temperature_of_the_mean_frequency_K": 264, "widest_gap_cm-1": 0, "zero_point_energy_meV_per_atom": 25.6, "vibrational_free_energy_meV_per_atom": {"50 K": 25, "100 K": 20, "200 K": -2, "298 K": -36, "600 K": -184, "1000 K": -440}, "vibrational_entropy_J_per_K_mol_atoms": {"50 K": 4.5, "100 K": 14.0, "200 K": 28.4, "298 K": 37.8, "600 K": 54.8, "1000 K": 67.5}, "isochoric_heat_capacity_J_per_K_mol_atoms": {"50 K": 9.2, "100 K": 17.9, "200 K": 22.8, "298 K": 23.9, "600 K": 24.7, "1000 K": 24.8}, "isochoric_specific_heat_at_298_K_J_per_g_K": 0.31, "mean_on_site_force_constant_N_per_m": {"La": 105, "Cu": 64, "Mg": 58, "Se": 94}, "rms_displacement_along_one_axis_at_298_K_Å": {"La": 0.092, "Cu": 0.118, "Mg": 0.113, "Se": 0.095}, "rms_displacement_along_one_axis_at_0_K_Å": {"La": 0.037, "Cu": 0.051, "Mg": 0.063, "Se": 0.043}, "rms_displacement_by_axis_at_298_K_Å": {"La": {"a": 0.097, "b": 0.079, "c": 0.095}, "Cu": {"a": 0.129, "b": 0.115, "c": 0.107}, "Mg": {"a": 0.111, "b": 0.114, "c": 0.113}, "Se": {"a": 0.099, "b": 0.09, "c": 0.094}}}, "structure": {"cell": {"a": 8.068, "b": 4.011, "c": 8.76, "beta": 103.18}, "sites": [["La", "2e", 0.1872, 0.25, 0.2431], ["Cu", "2e", 0.0754, 0.25, 0.577], ["Mg", "2e", 0.6607, 0.25, 0.1537], ["Se", "2e", 0.1022, 0.25, 0.8629], ["Se", "2e", 0.5688, 0.25, 0.8414], ["Se", "2e", 0.7611, 0.25, 0.478]], "relaxed_in": "r²SCAN", "starting_structure": "a calculated one from the Alexandria database"}, "ground_state": {"method": "r²SCAN", "program": "dft", "energy_above_hull_meV_per_atom": 12, "magnetic_order": "none"}, "notes_on_the_results": {"notes": ["The zone's boundary is listed only where a wave doubles the cell. The softest mode there has 58% of its kinetic energy on Se and 34% on Cu.", "The spectrum has no gap wider than 6 cm⁻¹."]}, "run_times": {"this_property": ["r²SCAN single point (12 atoms, 96 k-points): 18 s on 4 vCPUs (AMD EPYC).", "r²SCAN single point, 132 runs: from 8 s (12 atoms, 96 k-points) to 2.5 min (48 atoms, 24 k-points) on 16 vCPUs, summing to 92 min.", "r²SCAN DFPT permittivity and Born charges with their ground state (12 atoms, 80 k-points, further k-points of its own for the field's response): 89 s on 16 vCPUs (AMD EPYC).", "phonopy, phonon spectrum and thermal properties from given force constants (12 atoms): 6 s on 4 vCPUs (Intel Xeon).", "phonopy, phonon density of states from given force constants (12 atoms): 3 s on 4 vCPUs (Intel Xeon).", "phonopy, phonon dispersion from given force constants (12 atoms): 2 s on 4 vCPUs (Intel Xeon).", "Together these used 25 vCPU-hours."]}}